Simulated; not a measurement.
{"material": "ZrO2 with Gd on 12.5% of the cation sites and compensating vacancies on 3.12% of the O sites, as a (111) film at 0% biaxial strain", "series": ["ZrO2 with 2n Gd on cation sites and n anion vacancies, in a cell of 32 formula units, as a (111) film at 0% strain: the number n changes", "Fluorite oxides with 4 Gd on cation sites and 2 anion vacancies, in a cell of 32 formula units, as a (111) film at 0% strain: the host changes", "ZrO2 with 4 X on cation sites and 2 anion vacancies, in a cell of 32 formula units, as a (111) film at 0% strain: the element X changes", "ZrO2 with 4 Gd on cation sites and 2 anion vacancies, in a cell of 32 formula units, as a (111) film: the strain changes"], "method": "Plane-wave PAW DFT in our DFT code, with static nuclei, in a neutral periodic cell of 32 formula units, Zr28Gd4O62. Structures were searched with the learned potential PET-MAD, which also proposed the steps, and relaxed on r²SCAN+rVV10's forces at the k-point (¼, ¼, ¼). Values in r²SCAN, PBEsol and LDA are each relaxed again in that functional, on its own lattice, and HSE06's are single points on the r²SCAN+rVV10 structures. Energies, gaps and charges are taken on four k-points that include Γ, after a search for lower electronic states, which also tries spin in the main method, and in the others if the gap is narrow. A gap is between the last filled and the first empty level there, a defect's included. The smooth cutoff is centred at 570 eV, or 510 eV in HSE06. The film is a bulk cell with no surfaces, whose plane is held at this strain from the same composition's stress-free polar phase (positive is tensile). It can stretch and shear out of that plane. The polar phase's long axis is a, its polar and spacer layers alternate along b, and its polar axis is c. Space groups are those of the pure oxides. The starting state was tested for a plateau by relaxing its atoms further, towards 0.001 eV/Å, and then its cell if they moved, and any fall of over 0.5 meV per formula unit was kept. The reversed states and any minimum on a route weren't tested so. The cations are in one fixed quasi-random arrangement. The 4f shell of Gd is held in the core. Coordinations are Hoppe's effective ones, with their weighted bond lengths. The dopants' and vacancies' sites aren't searched again in the reversed state, so it can differ in energy. Uniform reversal is a climbing elastic band on which the rows of anions along c are held in step, as is the ions' net shift along a and b. The atoms are otherwise free. A barrier is its top over the starting state. That top wasn't tested for a second unstable direction, so a lower way may lie beside it. The polarisation is half the charge that a reversal moves along c, by Berry phases. Those phases, and the images' and the reversed state's energies, are at (¼, ¼, ¼). The steepest slope is the field along c at which the band's own path would run downhill throughout. Nothing is relaxed in a field, so it only estimates the intrinsic coercive field. Real films switch by nuclei and moving walls, at lower fields.", "known_errors": ["The checks against measurements give mean differences, for r²SCAN+rVV10 unless another method is named. Our marks were set beforehand. A value's is in brackets, and changes between compositions or stresses have to be within 50% of their size, with 80% going the right way.", "The polarisation by the tetragonal route, against spontaneous ones inferred from Y-doped HfO2 films: 12% off on 3 values (mark 20%). This met our marks.", "That polarisation, against √3 times the remanent one of (111) HfO2 films with Ce, Y or Zr: 2.1 times as large on 5 values (mark 20%); the changes are 46% off; 2 of 2 go the right way. This missed our marks. A remanent value counts only the part of a film that is polar and switches.", "The steepest slope of a uniform reversal's energy against its polarisation, on the route where it's least, against the coercive fields along c of (111) HfO2 films with Ce, Y or Zr: 7.7 times as large on 5 values (mark 50%). This missed our marks. Films switch by nuclei and moving walls.", "Barriers have no measured values. Other dopants weren't checked, nor the effects of vacancies or strain.", "VASP's r²SCAN+rVV10 differs by 4% on 22 barriers (of 74 meV per formula unit on average).", "In undoped crystals, on 24 barriers (of 106 meV per formula unit on average), the differences from the RPA are 5% for r²SCAN+rVV10, 7% for r²SCAN, 5% for PBEsol, 9% for LDA and 12% for HSE06.", "The free path is searched twice, the second time harder, and the lower sound one is kept. ", "Our DFT code warns that the Berry phases' mesh is coarse, but 2×2×4 k-points changed 15 polarisations by 0.3% at most.", "Another quasi-random arrangement of the dopants changed 48 uniform barriers by 11% on average, and 37 meV per formula unit at most."], "doubts": ["Some of these results are doubtful; see the notes after them."], "starting_state": {"r²SCAN+rVV10": {"a_b_c_A": [5.29, 5.115, 5.174], "angles_deg": [89.9, 90.0, 90.0], "volume_per_cation_site_A3": 35.0, "by_element": {"Gd": {"coordination": 6.9, "bond_A": 2.332, "bader_charge_e": 2.22}, "Zr": {"coordination": 6.5, "bond_A": 2.138, "bader_charge_e": 2.68}, "O": {"coordination": 3.3, "bond_A": 2.152, "bader_charge_e": -1.35}}, "mean_anion_shifts_from_fluorite_A": {"tetragonal_along_a": 0.311, "polar_along_c": 0.238, "antipolar_along_c": 0.23}, "mean_stress_in_the_plane_GPa": 0.6}, "gap_eV": {"r²SCAN+rVV10": 3.91, "HSE06": 5.01}}, "uniform_reversal": {"by the tetragonal structure": {"motion": "The threefold oxygens go back through their fluorite sites, and the same layers end polar.", "no_band_to_a_reversed_state": "In r²SCAN+rVV10 the reversed state relaxed to a structure nearer to the tetragonal phase. It ended 0.21 Å rms from the pure tetragonal phase, with 0 atoms over 0.7 Å from its sites, and 12% of the way to the antipolar phase.", "barrier_to_the_tetragonal_phase_meV_per_formula_unit": {"r²SCAN+rVV10": 5.4, "HSE06": 7.1}, "r²SCAN+rVV10": {"tetragonal_minimum": "yes", "anions'_mean_travel_against_the_cations_A": 0.225, "effective_charge_of_an_anion_over_that_travel_e": -2.0, "images": {"charge_switched_uC_per_cm2": [0.0, 5.1, 11.2, 17.2, 24.5, 32.6, 39.9], "energy_meV_per_formula_unit": [0.0, 2.5, 5.3, 2.0, -9.8, -24.7, -31.2], "largest_force_left_eV_per_A": 0.07}}, "top": {"r²SCAN+rVV10": {"a_b_c_A": [5.268, 5.123, 5.169], "angles_deg": [89.8, 90.3, 90.1], "volume_per_cation_site_A3": 34.87, "by_element": {"Gd": {"coordination": 7.1, "bond_A": 2.339, "bader_charge_e": 2.22}, "Zr": {"coordination": 6.4, "bond_A": 2.137, "bader_charge_e": 2.68}, "O": {"coordination": 3.3, "bond_A": 2.152, "bader_charge_e": -1.35}}, "mean_anion_shifts_from_fluorite_A": {"tetragonal_along_a": 0.274, "polar_along_c": 0.167, "antipolar_along_c": 0.146}, "mean_stress_in_the_plane_GPa": 0.6}, "gap_eV": {"r²SCAN+rVV10": 4.11, "HSE06": 5.2}}}, "with the layers changing roles": {"motion": "The spacer layers turn polar as the polar ones turn into spacers. Halfway is the Pbcn structure, or the tetragonal one where the antipolar shift vanishes.", "no_band_to_a_reversed_state": "In r²SCAN+rVV10 the reversed state relaxed to a structure nearer to the tetragonal phase. It ended 0.21 Å rms from the pure tetragonal phase, with 0 atoms over 0.7 Å from its sites, and 12% of the way to the antipolar phase."}, "across the cation planes": {"motion": "The threefold oxygens go on through a plane of cations, by the Pbcm structure. That moves charge the opposite way to the other two routes.", "no_band_to_a_reversed_state": "In r²SCAN+rVV10 the reversed state relaxed to a structure nearer to the tetragonal phase. It ended 0.23 Å rms from the pure tetragonal phase, with 0 atoms over 0.7 Å from its sites, and 15% of the way to the polar phase."}}, "notes_on_the_results": {"doubts": ["Of two searches for the stress-free polar phase, before any neutral vacancy was added, the less distorted cell was kept, which lay 16% of the way to another phase or variant. The other, at 45%, was 22 meV per formula unit lower in r²SCAN+rVV10."]}, "run_times": ["tighter r²SCAN+rVV10 relaxations of the phases in our DFT code, 6 runs (94 atoms): 49 to 84 s each on 8 vCPUs (AMD EPYC, AMD EPYC 9755, Intel Xeon).", "one route's r²SCAN+rVV10 relaxations and elastic bands in our DFT code, with starts and steps from PET-MAD, 3 runs (94 atoms): 311 to 1,049 s each on 8 vCPUs (AMD EPYC 9755).", "r²SCAN+rVV10 single points in our DFT code, with a search for lower electronic states and Bader charges (94 atoms): 880 s on 8 vCPUs (AMD EPYC).", "the phases, bands and saddle relaxed again in r²SCAN, in our DFT code, with steps from PET-MAD, 2 runs (94 atoms): 106 to 352 s each on 8 vCPUs (AMD EPYC, AMD EPYC 9755).", "tighter r²SCAN relaxations of the phases in our DFT code, 2 runs (94 atoms): 36 to 235 s each on 8 vCPUs (AMD EPYC, AMD EPYC 9755).", "r²SCAN single points in our DFT code, with a search for lower electronic states (94 atoms): 365 s on 8 vCPUs (Intel Xeon).", "the phases, bands and saddle relaxed again in PBEsol, in our DFT code, with steps from PET-MAD, 2 runs (94 atoms): 69 to 150 s each on 8 vCPUs (AMD EPYC, AMD EPYC 9755).", "tighter PBEsol relaxations of the phases in our DFT code, 2 runs (94 atoms): 32 to 223 s each on 8 vCPUs (AMD EPYC, AMD EPYC 9755).", "PBEsol single points in our DFT code, with a search for lower electronic states (94 atoms): 175 s on 8 vCPUs (AMD EPYC).", "the phases, bands and saddle relaxed again in LDA, in our DFT code, with steps from PET-MAD, 2 runs (94 atoms): 74 to 262 s each on 8 vCPUs (AMD EPYC, AMD EPYC 9755).", "tighter LDA relaxations of the phases in our DFT code, 2 runs (94 atoms): 31 to 141 s each on 8 vCPUs (AMD EPYC, AMD EPYC 9755).", "LDA single points in our DFT code, with a search for lower electronic states (94 atoms): 156 s on 8 vCPUs (AMD EPYC).", "HSE06 single points in our DFT code, with a search for lower electronic states, 2 runs (94 atoms): 41 to 45 s each on one H100.", "r²SCAN+rVV10 single points in our DFT code, with a search for lower electronic states and Berry phases (94 atoms): 444 s on 8 vCPUs (AMD EPYC 9755)."]}